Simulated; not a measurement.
{"formula": "Mn7SiO12", "space_group": "I4_1/acd", "property": "electric field gradients and quadrupole couplings", "method": {"name": "r²SCAN+U (U = 1.7 eV on Mn)", "program": "dft", "known_error": "In our tests on 74 crystals, none a known magnet or with a U, 83 quadrupole couplings lay typically 10% from the measured ones, but small ones can be far off, and in four salts with nearly degenerate d orbitals Fe's Mössbauer splittings were mostly 1.6 to 3 times too large."}, "notes": ["The gradients are for atoms at rest. Vzz is the tensor's principal value of largest size. A coupling is the size of eQVzz/h, for the isotope's tabulated quadrupole moment Q (Stone, IAEA, INDC(NDS)-0833, 2021). A site's number counts its element's sites in the structure's order.", "The gradients are those of the magnetic state, whose order, uneven filling of the orbitals or slight distortion can give a site a gradient or an asymmetry that the structure's symmetry forbids. Where it makes a site's atoms differ, the largest is given. An NQR line leaves out the hyperfine field of that order, which would split it.", "The remaining notes are on the crystal's structure and ground state.", "In our tests on oxides of divalent Mn or Ni, the gap in r²SCAN with a U was mostly too narrow, by up to 1.8 eV.", "r²SCAN+U can choose the wrong magnetic order, or give one to a crystal that really has none."], "caution": "Some of these results are doubtful; see the notes after them.", "structure": {"origin_choice": 2, "cell": {"a": 9.469, "c": 18.76}, "sites": [["Mn", "8b", 0, 0.25, 0.125], ["Mn", "16c", 0, 0, 0], ["Mn", "16e", 0.0344, 0, 0.25], ["Mn", "16f", 0.2326, 0.4826, 0.125], ["Si", "8a", 0, 0.25, 0.375], ["O", "32g", 0.0791, 0.1351, 0.9249], ["O", "32g", 0.1049, 0.1022, 0.6953], ["O", "32g", 0.144, 0.0738, 0.057]], "relaxed_in": "r²SCAN+U (U = 1.7 eV on Mn)", "starting_structure": "a measured one from the Crystallography Open Database"}, "values": {"sites": {"Mn1": {"Vzz_1e21_V_per_m2": 5.24, "asymmetry": 0.83, "Vzz_axis": "at right angles to c", "isotope": "55Mn", "quadrupole_coupling_size_MHz": 41.8, "highest_NQR_line_MHz": 11.4}, "Mn2": {"Vzz_1e21_V_per_m2": 1.76, "asymmetry": 0.38, "Vzz_axis": "at 52° to its shortest bond (to O)", "isotope": "55Mn", "quadrupole_coupling_size_MHz": 14.0, "highest_NQR_line_MHz": 4.09}, "Mn3": {"Vzz_1e21_V_per_m2": 1.92, "asymmetry": 0.67, "Vzz_axis": "at 88° to its shortest bond (to O)", "isotope": "55Mn", "quadrupole_coupling_size_MHz": 15.4, "highest_NQR_line_MHz": 4.29}, "Mn4": {"Vzz_1e21_V_per_m2": 2.16, "asymmetry": 0.1, "Vzz_axis": "at 65° to its shortest bond (to O)", "isotope": "55Mn", "quadrupole_coupling_size_MHz": 17.2, "highest_NQR_line_MHz": 5.16}, "Si": {"Vzz_1e21_V_per_m2": -0.22, "asymmetry": 0.0}, "O1": {"Vzz_1e21_V_per_m2": 3.87, "asymmetry": 0.44, "isotope": "17O", "quadrupole_coupling_size_MHz": 2.39, "highest_NQR_line_MHz": 0.693}, "O2": {"Vzz_1e21_V_per_m2": -5.32, "asymmetry": 0.62, "isotope": "17O", "quadrupole_coupling_size_MHz": 3.29, "highest_NQR_line_MHz": 0.927}, "O3": {"Vzz_1e21_V_per_m2": -6.38, "asymmetry": 0.31, "isotope": "17O", "quadrupole_coupling_size_MHz": 3.95, "highest_NQR_line_MHz": 1.16}}}, "ground_state": {"method": "r²SCAN+U", "program": "dft", "energy_above_hull_meV_per_atom": 0, "magnetic_order": "ferromagnetic"}, "notes_on_the_results": {"notes": ["By Löwdin's projections, Mn1's d orbitals hold 5.17 electrons, and dxy + dx²−y² − (dxz + dyz)/2 − dz² is 0.00, with z along the axis of Vzz; Mn3's d orbitals hold 5.02 electrons, and dxy + dx²−y² − (dxz + dyz)/2 − dz² is −0.30, with z along the axis of Vzz; Mn4's d orbitals hold 5.01 electrons, and dxy + dx²−y² − (dxz + dyz)/2 − dz² is −0.09, with z along the axis of Vzz. These counts move charge from anions to cations, so they compare only between sites with like neighbours, and to about 0.03 electron. A positive imbalance makes Vzz more positive, but uneven p orbitals, which aren't counted, often outweigh it.", "Where the asymmetry is near 1, Vzz's sign and axis say little.", "The remaining notes are on the crystal's structure and ground state.", "The electrons with a U may settle in several states, and this is the lowest that a search found in this cell."]}, "run_times": {"this_property": ["r²SCAN+U single point with electric field gradients (80 atoms, 75 k-points, spin-polarised): 2.8 min on 16 vCPUs (AMD EPYC).", "r²SCAN+U single point (80 atoms, 75 k-points, spin-polarised): 3.2 min on 16 vCPUs (AMD EPYC).", "Together these used 95 vCPU-minutes."]}}